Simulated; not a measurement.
{"formula": "MgPtTeO6", "space_group": "P-31c", "property": "orbital make-up of the electronic states", "method": {"name": "r²SCAN, with Löwdin's projections of the states", "program": "our DFT code", "known_error": "In our tests on 61 crystals, our DFT code and VASP agreed within 0.05 eV on a centre and 1 point on a share nine times in ten, but another choice of orbitals often changes a share by 10 to 60% of itself, and typically moves a centre by 0.1 eV, or by 0.3 for an early metal's d and 0.7 for a metal's p."}, "notes": ["Our DFT code projects the states on free atoms' orbitals, made orthogonal by Löwdin's method, and our own script averages over energy, so counts and shares are approximate.", "A shell's centre is the mean energy of the middle 80% of its filled states, over all its element's atoms, and its marks are the means around their 10% and 90% points. Its count includes its share of the bonds, so a formally empty shell has one too.", "What a shell has below the lowest energy that is counted, as in the 2s bands of N, O and F, is left out, so its count can be short.", "Energies are from the valence-band top, and states are counted down to −12 eV, or −17 for Te 5s. A shell may have gaps between its marks, so its centre is a mean and needn't be a level. Weight in a distant band can pull a mark far out, and the centre too.", "The shares of the highest filled and the lowest empty state are means over any states that are degenerate with them. Those within 0.3 eV can differ, since a flatter band nearby can outweigh that state.", "The rest of the states lies in shells that aren't named, such as most elements' outer s, or in no orbital, as between the atoms. Most metals' empty p shells aren't projected on, so their neighbours' counts and shares take in part of that weight.", "These states are calculated without spin–orbit coupling, which would split Pt 5d and Te 5p.", "The remaining notes are on the crystal's structure and ground state.", "In our tests on compounds of Rh, Ir, Pd, Pt or Au with oxygen or a halogen, the gap in r²SCAN was typically 30 to 50% narrower than HSE06's, which may itself be too wide."], "structure": {"cell": {"a": 5.127, "c": 8.96}, "sites": [["Mg", "2b", 0, 0, 0], ["Pt", "2c", "1/3", "2/3", 0.25], ["Te", "2d", "2/3", "1/3", 0.25], ["O", "12i", 0.0099, 0.354, 0.6326]], "relaxed_in": "r²SCAN", "starting_structure": "a calculated one from the Alexandria database"}, "values": {"filled_shells": {"Pt 5d": {"electrons_per_atom": 7.6, "centre_eV": -3.69, "lower_mark_eV": -7.0, "upper_mark_eV": -0.4}, "Te 5s": {"electrons_per_atom": 0.8, "centre_eV": -10.11, "lower_mark_eV": -10.5, "upper_mark_eV": -5.4}, "Te 5p": {"electrons_per_atom": 1.2, "centre_eV": -6.28, "lower_mark_eV": -7.3, "upper_mark_eV": -3.1}, "O 2p": {"electrons_per_atom": 5.0, "centre_eV": -3.56, "lower_mark_eV": -6.8, "upper_mark_eV": -1.0}}, "shares_within_0.3_eV_of_the_valence_band_top_percent": {"O 2p": 66, "Pt 5d": 32, "the rest": 2}, "shares_within_0.3_eV_of_the_conduction_band_bottom_percent": {"Pt 5d": 43, "O 2p": 38, "Te 5p": 4, "Te 5s": 3, "the rest": 12}, "shares_of_the_highest_filled_state_percent": {"O 2p": 67, "Pt 5d": 31, "the rest": 1}, "shares_of_the_lowest_empty_state_percent": {"Pt 5d": 41, "O 2p": 36, "Te 5s": 5, "Te 5p": 4, "the rest": 13}}, "ground_state": {"method": "r²SCAN", "program": "our DFT code", "energy_above_hull_meV_per_atom": 0, "magnetic_order": "none"}, "run_times": {"this_property": ["Our DFT code, r²SCAN single point with density of states (18 atoms, 108 k-points, 1,183-point k-mesh for the density of states): 15 s on 16 vCPUs (AMD EPYC)."]}}